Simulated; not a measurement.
{"step": "CCH2CH2CCCHCHC* → CCH2CH2C* + CCHCHC*", "face": "Ir(111)", "about": "Part of a network of reactions for the thermal atomic layer deposition of Ir on itself. The slab was cut from the crystal at rev-vdW-DF2's lattice (a = 3.859 Å), and is 11.1 Å thick, with its lowest 67% of atoms held. In rev-vdW-DF2's tests of this slab with Cl, CO and an adatom, a finer k-mesh than the energies' moved an energy of adsorption by up to 0.02 eV (1.0%), a wider cell (where the site was the same) by 0.05 eV (2.3%), and more held layers by 0.06 eV (2.9%), where the percentages are of those energies' mean size.", "method": "Plane-wave PAW DFT in our DFT code. rev-vdW-DF2 made the structures and vibrations, from starts that learned potentials proposed, and r²SCAN+rVV10, optB88-vdW and RPBE are single points on those structures. optB88-vdW is close kin to rev-vdW-DF2, so their agreement shows little, and RPBE has no dispersion, so it binds large fragments too weakly. A star marks what is adsorbed. Each fragment is alone in its cell on a clean face, where a film that grows is crowded and rough. Energies are electronic, with no zero-point energy unless they say so. The slab is Ir96, with its lowest 64 atoms held, in a cell of 1.03 nm² by 27.5 Å, with a dipole correction. Its k-mesh is 2×2 shifted for structures and 3×3 shifted for energies, which are extrapolated from a Gaussian smearing of 0.2 eV. Each energy had a search for lower electronic states. rev-vdW-DF2's also tested for a magnet, and the other methods have spin only where it found one. Wavenumbers are with the slab held still, so by the reduced mass the stretch of a bond to one of its atoms is too low, by up to about half where that atom is much the lighter. Reactants and products are each at their lowest found, and apart, from runs that aren't among those timed here. Atoms count as bonded within 1.22 times the sum of their covalent radii plus 0.1 Å, and hollows of different stacking aren't told apart.", "search": "The learned potential PET-MAD began 18 scans and 40 guesses with the bonds half made, and refined the lowest, which it also tried at 24 other places. Another learned potential climbed from 32 copies of the lowest tops. DFT tried 4 of the lowest paths, and a lower one may exist. Moves between sites and conformers are taken to be faster than the step. One calculator jumped between all these structures, which is the likely cause of any warning on its trajectory's energy.", "known_errors": ["Against 15 barriers of small molecules on Ru, Rh, Ir and NiAl, derived from measurements (three are those of functionals that match molecular beams, one of them RPBE), the mean absolute error was 0.41 eV (46% of the mean size) in rev-vdW-DF2, 0.50 (55%) in r²SCAN+rVV10, 0.35 (39%) in optB88-vdW and 0.16 (18%) in RPBE. On average rev-vdW-DF2 put the 7 from the gas 0.56 eV (77%) too low, the 5 splittings on the surface 0.29 eV (31%) too low and the 3 recombinations 0.28 eV (22%) too high. In rev-vdW-DF2, 29 differences between them of over 0.2 eV (0.87 on average) were 58% off, and 86% had the right sign. So rev-vdW-DF2 missed our pass mark (0.2 eV and 25%, with differences under 50% off and 85% right in sign). RPBE met it. Trends between faces are barely tested. No measured case had a halogen, a precursor or a large ligand, or was on Mo or a silicide.", "A random 162 steps were searched again on PET-MAD alone, about three times as hard and from another seed. In rev-vdW-DF2 its top was over 0.1 eV lower (about 14% of a typical barrier) in 24, and that much higher in 11. Only 10 of the lower ones were converged saddles that lead to the products, and those were at most 0.5 eV lower.", "As a test of the program alone, VASP made r²SCAN+rVV10 single points on the same structures for 1099 steps of smaller fragments without spin. Its barriers differed from our DFT code's by a mean 0.004 eV (0.6% of their mean size), and by at most 0.03."], "outcome": "The top is a saddle that was converged on DFT's forces, with a negative curvature along its mode. DFT relaxations from its two sides gave the structures before and after it. Those could stop at 0.05 eV/Å, so either may be a shelf and no true minimum.", "top_above_the_reactants_eV": {"rev-vdW-DF2": 1.54, "r²SCAN+rVV10": 1.61, "optB88-vdW": 1.6, "RPBE": 1.59, "range": "0.07 eV, 4% of their mean size (0.07 eV without RPBE)"}, "reaction_energy_eV": {"rev-vdW-DF2": -0.35, "r²SCAN+rVV10": -0.51, "optB88-vdW": -0.17, "RPBE": -0.23, "range": "0.34 eV, 108% of their mean size (0.34 eV without RPBE)", "signs": "agree"}, "rates": {"about": "By transition-state theory, at kT/h over the highest in free energy of the top and the two sides, with no tunnelling, diffusion or count of equivalent paths. Where two fragments meet, a constant is per site, and is to be multiplied by both coverages. The adsorbate's atoms vibrate harmonically on a rigid slab, with imaginary modes and those under 50 cm⁻¹ raised to that, which understates the entropy of what is loosely bound.", "°C": [200, 300, 400], "forward": {"rev-vdW-DF2_zero_point_change_to_the_top_eV": -0.1, "rev-vdW-DF2_prefactor_over_the_top_at_300_°C_per_s": "9.9e+12", "log10_rate_constant_per_s": {"rev-vdW-DF2": [-2.4, 0.3, 2.3], "r²SCAN+rVV10": [-3.2, -0.3, 1.7], "optB88-vdW": [-3.1, -0.3, 1.8], "RPBE": [-3.0, -0.1, 1.9], "range": [0.8, 0.6, 0.6], "range_without_RPBE": [0.8, 0.6, 0.6]}}, "backward": {"rev-vdW-DF2_zero_point_change_to_the_top_eV": -0.03, "rev-vdW-DF2_prefactor_over_the_top_at_300_°C_per_s": "1.4e+13", "log10_rate_constant_per_s": {"rev-vdW-DF2": [-6.7, -3.2, -0.7], "r²SCAN+rVV10": [-9.2, -5.3, -2.5], "optB88-vdW": [-5.5, -2.2, 0.1], "RPBE": [-6.0, -2.6, -0.2], "range": [3.7, 3.1, 2.6], "range_without_RPBE": [3.7, 3.1, 2.6]}}}, "in_rev-vdW-DF2": {"apart": {"CCH2CH2CCCHCHC*": "C to 3 Ir (×2); C to 1 Ir; C to 2 Ir", "CCH2CH2C*": "C to 3 Ir (×2)", "CCHCHC*": "C to 3 Ir (×2); C to 1 Ir (×2)"}, "along_the_path": {"before": {"eV_against_the_top_on_the_structures_mesh": -1.46, "parting_C6–C7_Å": 1.41, "bonded": "C to 3 Ir (×2); C to 1 Ir; C to 2 Ir"}, "top": {"eV_against_the_top_on_the_structures_mesh": 0.0, "parting_C6–C7_Å": 1.94, "bonded": "C to 3 Ir (×3); C to 2 Ir"}, "after": {"eV_against_the_top_on_the_structures_mesh": -1.58, "parting_C6–C7_Å": 2.99, "bonded": "C to 3 Ir (×4)"}}, "at_the_top": {"bonds_to_the_slab_Å": {"C1–Ir(s)": [2.04, 2.05, 2.07], "C6–Ir(s)": [2.0, 2.05], "C7–Ir(s)": [2.0, 2.06, 2.37], "C14–Ir(s)": [2.02, 2.04, 2.05]}, "own_bonds_Å": {"C1–C2": 1.44, "C2–C4": 1.4, "C4–C6": 1.42, "C7–C8": 1.52, "C8–C11": 1.56, "C11–C14": 1.51}, "bader_charge_e": -0.97, "bader_charges_e": {"C1": -0.38, "C2": 0.01, "C4": 0.01, "C6": -0.27, "C7": -0.33, "C8": 0.07, "C11": 0.06, "C14": -0.37}, "work_function_eV": {"clean": 5.75, "with_it": 4.5}, "d_band_centre_of_the_bonded_atoms_when_clean_eV": -2.13, "largest_move_of_a_slab_atom_Å": 0.29, "wavenumbers_cm-1": "584i 99 170 195 228 264 285 377 422 436 447 469 485 515 579 595 640 721 763 804 865 890 944 1037 1066 1070 1108 1113 1138 1142 1225 1259 1337 1352 1398 1408 2924 2939 2968 2981 3055 3074", "structure_Å": "C1 0.00 0.00 1.35; C2 -0.24 -0.48 2.69; H3 0.36 -0.15 3.53; C4 -1.23 -1.46 2.82; H5 -1.43 -1.97 3.77; C6 -1.91 -1.78 1.61; C7 -3.83 -2.02 1.49; C8 -4.55 -1.78 2.81; H9 -5.38 -2.50 2.92; H10 -3.89 -1.91 3.67; C11 -5.12 -0.32 2.76; H12 -6.01 -0.22 3.41; H13 -4.35 0.37 3.13; C14 -5.43 0.04 1.33; Ir(s) -1.35 -0.74 0.01; Ir(s) 1.45 -0.75 0.09; Ir(s) 0.05 1.64 0.14; Ir(s) -2.62 -3.16 0.27; Ir(s) -4.02 -0.68 0.02; Ir(s) -5.37 -3.11 0.06; Ir(s) -5.40 1.68 0.12; Ir(s) -6.81 -0.73 0.08"}}, "run_times": ["a search for a fragment's poses with the learned potential PET-MAD (110 atoms): 901 s on 16 vCPUs (AMD EPYC).", "a search for a step's saddles with the learned potential PET-MAD (110 atoms): 1,285 s on 16 vCPUs (AMD EPYC).", "rev-vdW-DF2 search for a saddle and its ends in our DFT code, with the learned potential PET-MAD choosing the steps, 2 runs (110 atoms): 633 to 1,198 s each on 16 vCPUs (AMD EPYC).", "rev-vdW-DF2 relaxation of a slab in our DFT code (96 atoms): 58 s on 16 vCPUs (AMD EPYC).", "rev-vdW-DF2 single point on a slab in our DFT code, with a search for lower electronic states, 3 runs (96 to 110 atoms): 30 to 709 s each on 16 vCPUs (AMD EPYC).", "r²SCAN+rVV10 single point on a slab in our DFT code, with a search for lower electronic states, 2 runs (96 to 110 atoms): 206 to 288 s each on 16 vCPUs (AMD EPYC).", "optB88-vdW single point on a slab in our DFT code, with a search for lower electronic states, 2 runs (96 to 110 atoms): 52 to 91 s each on 16 vCPUs (AMD EPYC).", "RPBE single point on a slab in our DFT code, with a search for lower electronic states, 2 runs (96 to 110 atoms): 39 to 68 s each on 16 vCPUs (AMD EPYC).", "searches for saddles and their ends with a learned potential, and not DFT (110 atoms): 14 s on one shared H100.", "rev-vdW-DF2 force constants of an adsorbate by finite differences in our DFT code, 3 runs (110 atoms): 827 to 997 s each on 16 vCPUs (AMD EPYC)."]}